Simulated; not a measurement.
{"formula": "K3Pm2TbTe6", "space_group": "C2/m", "property": "relaxed structure and formation energy", "method": {"name": "r²SCAN+rVV10", "program": "our DFT code"}, "notes": ["A learned potential took the relaxation's first steps, and DFT finished it. No distortion of lower symmetry was looked for, except any that an order of spins or orbitals brings, so the crystal may be unstable against one.", "The values with spin–orbit coupling rest on a further run, with no atom moved. All the others leave it out. In our tests on six compounds, our DFT code and VASP differed by 0.01 eV per atom on average in the coupling's effect on the formation energy.", "The hull is built from a list of measured and predicted phases of these elements, in the same method. Most of those were relaxed by a learned potential and then loosely by DFT, which in a few left the potential's cell as it was.", "The density takes Pm's mass number as 145.", "A label such as K1 counts that element's sites, in the structure's order.", "The formation energy is relative to bcc K, double hcp Pm, hcp Tb (taken without spin, though weak 5d moments would lower that metal by about 20 meV per atom in r²SCAN with 4f frozen) and trigonal Te.", "Our list of phases has no other structure of this formula, so none was compared.", "Pm and Tb are calculated as trivalent, with their 4f electrons held in the core, so those moments and levels are left out. Their PAW files are pslibrary's, regenerated with an added f projector that was set by agreement with VASP.", "Holding 4f in the core leaves false steps in formation energy from one lanthanide to the next. The energy above the hull mostly cancels these steps. A frozen 4f shell overstates the lanthanides' contraction. In our r²SCAN tests against measured cells, insulators' volumes were typically 2% too large with Pr or Nd and 1 to 2% too small with Dy to Tm, against 0.5% too large with Y, La or Lu.", "Promethium has no stable isotope, so this crystal is radioactive.", "The gap in r²SCAN+rVV10 is typically 20 to 30% too narrow, by our tests.", "With spin–orbit coupling a gap in r²SCAN+rVV10 is usually too narrow, so it needn't be nearer the real one than the gap without.", "Its values with spin–orbit coupling are our DFT code's without it, plus the changes that VASP finds in r²SCAN, since our DFT code can't add it with our PAW files that hold 4f electrons in the core."], "values": {"formation_energy_eV_per_atom": -1.67, "energy_above_hull_meV_per_atom": 1, "band_gap_eV": 1.51, "gap_is_direct": false, "least_direct_gap_eV": 2.09, "density_g_per_cm3": 5.12, "volume_Å3_per_atom": 35.96, "magnetic_order_without_4f_moments": "none", "formation_energy_with_spin_orbit_eV_per_atom": -1.656, "band_gap_with_spin_orbit_eV": 1.21, "least_direct_gap_with_spin_orbit_eV": 1.96, "dimensions_of_bonding": 3, "is_polar": false, "nearest_neighbours_Å": {"Tb–Te": 3.11, "Pm–Te": 3.16, "K–Te": 3.47}, "neighbours": {"K1": "6 Te (4 at 3.47 and 2 at 3.51 Å) [KTe₆ octahedron, angles 80 to 100°]", "K2": "6 Te (2 at 3.47, 2 at 3.48 and 2 at 3.50 Å) [KTe₆ octahedron, angles 80 to 100°]", "Pm": "6 Te at 3.16 Å [PmTe₆ octahedron]", "Tb": "6 Te at 3.11 Å [TbTe₆ octahedron]", "Te1": "1 Tb at 3.11 Å, 2 Pm at 3.16 Å and 3 K (2 at 3.48 and 1 at 3.51 Å)", "Te2": "1 Tb at 3.11 Å, 2 Pm at 3.16 Å and 3 K (2 at 3.47 and 1 at 3.50 Å)"}, "lowest_mixture_of_other_formulas": [{"formula": "KPmTe2", "space_group": "R-3m", "share_of_atoms": 0.667, "formation_energy_eV_per_atom": -1.674, "structure_is_by_analogy": true}, {"formula": "KTbTe2", "space_group": "R-3m", "share_of_atoms": 0.333, "formation_energy_eV_per_atom": -1.663, "structure_is_by_analogy": true}], "energy_above_that_mixture_meV_per_atom": 1}, "structure": {"cell": {"a": 7.84, "b": 13.58, "c": 8.518, "beta": 107.87}, "sites": [["K", "2a", 0, 0, 0], ["K", "4g", 0, 0.3316, 0], ["Pm", "4h", 0, 0.1664, 0.5], ["Tb", "2d", 0, 0.5, 0.5], ["Te", "4i", 0.2438, 0, 0.7159], ["Te", "8j", 0.2358, 0.3358, 0.7152]], "relaxed_in": "r²SCAN+rVV10", "before_relaxation": {"source": "a calculated one from the Alexandria database", "space_group": "C2/m", "cell": {"a": 7.907, "b": 13.696, "c": 8.662, "beta": 107.72}, "sites": [["K", "2a", 0, 0, 0], ["K", "4g", 0, 0.3317, 0], ["Pm", "4h", 0, 0.1664, 0.5], ["Tb", "2d", 0, 0.5, 0.5], ["Te", "4i", 0.2425, 0, 0.7124], ["Te", "8j", 0.2348, 0.3357, 0.7118]]}}, "notes_on_the_results": {"notes": ["Through its 6 Te, Pm shares edges with 3 Pm and 3 Tb. Through its 6 Te, Tb shares edges with 6 Pm. That count leaves out K.", "No moments survive from a start with parallel spins.", "The band gap is indirect, from Γ to the zone-boundary point k = (0, 1, 0). The least direct gap lies at a point near k = (0, 0.84, 0). Here k is in the reciprocal axes of the conventional cell.", "In VASP's r²SCAN, the gap with spin–orbit coupling is 1.25 eV, against 1.55 eV without it. Its band edges weren't searched for again with spin–orbit coupling, so its gap with that may be too wide."], "on_the_method": {"known_error": "On compounds with a large volume per atom in our tests, it missed measured formation enthalpies by 0.06 eV per atom and volumes by 1.7% on average. Its competing phases and elements may have used any of our builds. Put on one zero, their energies agreed within 0.13 meV per atom in nine of ten, but about one magnetic run in fifty ended in another state."}}, "run_times": {"relaxation_and_ground_state": ["The learned potential PET-OMat, first guess at the structure, which DFT may not use (12 atoms): 11 s on 4 vCPUs (Intel Xeon).", "Our DFT code, r²SCAN+rVV10 single point (12 atoms, 3×3×3 k-mesh, spin-polarised): 72 s on 4 vCPUs (Intel Xeon).", "Our DFT code, r²SCAN+rVV10 relaxation, 2 runs (12 atoms): 15 s (3×3×3 k-mesh, 6 steps) and 18 s (100 k-points, 2 steps) on 16 vCPUs (Intel Xeon).", "Our DFT code, r²SCAN+rVV10 single point with band energies, 3 runs (12 atoms, 3×3×3 k-mesh): from 10 s (bands at 31 k-points) to 19 s (bands at 81 k-points) on 16 vCPUs (Intel Xeon), summing to 40 s."]}}